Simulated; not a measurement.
{"material": "Fm-3m PtIn₂(110) on Fm-3m TaN(100)", "family": "joints between two conductors", "design": {"substrate": "TaN Fm-3m", "film": "PtIn2", "fit": 1}, "method": "One abrupt interface between two stoichiometric slabs in vacuum, at 0 K, with the film strained to the substrate. Indices are on the axes of each space group's standard setting. Each crystal was relaxed beforehand in r²SCAN+rVV10 in VASP. The learned potential PET-MAD ranked its faces and endings, and with D3 chose the arrangement, and but for magnetic metals and some other magnets set the film's thinning and inner displacements and each slab's far face, which DFT holds as they are. r²SCAN+rVV10 in our DFT code (PAW, 480 eV, dipole correction) relaxed up to 6 Å on each side of the interface, and the same atoms of each slab alone, for up to three pairs of endings. The values are those of the pair with the highest work of separation less the cost of its two cuts, which is the potential's less what the bare slabs gain in DFT.", "check_against_measurements": {"summary": "The works were compared with published values for 30 pairs. The 6 pairs of solid elements, whose values rest on estimated surface energies, were 0.27 J/m² off (root mean square), but the 24 of a metal on a carbide, nitride or boride, mostly measured as liquid drops and then raised by 28% (the median by which the solid metals' calculated surface energies exceed their liquids' measured surface tensions), were 1.3 J/m² too high on average, and their differences hardly beat predicting none (1.15 against 1.26 J/m²). The work functions of 41 faces, nearly all of elements, were 0.31 eV off, and 0.11 eV too low on average. Works between other compounds, and the distance, are unchecked. About a fifth of the library was added after this comparison: most of its magnets, ordered alloys and semimetals, every crystal of over 24 atoms, and those with Pr, Nd or a noble gas.", "properties": {"work of separation": {"bar": "missed, with an error in a change of 1.18 J/m², against a bar of 0.45 and 1.44 for predicting no change", "least_change_taken_as_resolved": "1.45 J/m²"}, "contact potential": {"bar": "missed, with an error in a change of 0.41 eV, against a bar of 0.30 and 0.82 for predicting no change", "least_change_taken_as_resolved": "0.45 eV"}}}, "warnings": ["Nothing tests how far the two crystals would react in time, or whether this interface could be grown. Other faces, endings or oxygen contents can give very different values."], "substrate": {"formula": "TaN", "space_group": "Fm-3m", "lattice_lengths_A": [4.389, 4.389, 4.389], "face": "(100)", "cells_in_the_ending": 1, "outer_planes_before_relaxing": "TaN, TaN at 2.2 Å", "on_the_relaxed_bare_face": "each element's outermost atom lies at a depth of 0.0 Å for N and 0.4 Å for Ta", "bare_work_function_eV": 3.01}, "film": {"formula": "PtIn2", "space_group": "Fm-3m", "lattice_lengths_A": [6.387, 6.387, 6.387], "face": "(110)", "cells_in_the_ending": 1, "outer_planes_before_relaxing": "PtIn₂, PtIn₂ at 2.3 Å", "on_the_relaxed_bare_face": "each element's outermost atom lies at a depth of 0.0 Å for In and 0.2 Å for Pt", "note": "The lattice lengths are the unstrained crystal's, and the bare levels the strained film's.", "bare_work_function_eV": 4.44}, "fit": "2 cells of PtIn₂(110) on 6 of TaN(100), with [001] along [011], in 57.8 Å² and 108 atoms; the film is strained by +3.1% and −2.8% in the plane and +0.2% along its normal", "values": {"work_of_separation_J_per_m2": 1.6, "shortest_distance_across_A": 2.56, "contact_potential_eV": 1.43}, "standard_errors": {}, "definitions": {"work_of_separation_J_per_m2": "The energy to part the interface into two relaxed slabs, with the film still strained.", "shortest_distance_across_A": "The shortest distance between an atom of the substrate and one of the film.", "contact_potential_eV": "The film's work function less the substrate's, on the bare faces that join."}, "search": ["the learned potential PET-MAD, with D3's dispersion, relaxed 32 placings, and has a work of separation of 1.45 J/m² for this one", "TaN ends, before relaxing and in one cell of its face, in TaN, TaN at 2.2 Å", "PtIn₂ ends, before relaxing and in one cell of its face, in PtIn₂, PtIn₂ at 2.3 Å"], "other_endings": [], "bonding": "shortest distance across 2.56 Å (In–N, the film's atom first); contacts within 1.17 times their covalent radii and 0.7 Å of both atoms' shortest: Pt–Ta 6.9 per nm² at 2.71–3.23 Å, In–Ta 6.9 per nm² at 2.78–3.39 Å", "structure": {"cell_A": [[6.206, 0.0, 0.0], [0.0, 9.309, 0.0], [0.0, 0.0, 40.32]], "symbols": "Ta N Ta N Ta N Ta N Ta N Ta N Ta N Ta N Ta N Ta N Ta N Ta N Ta N Ta N Ta N Ta N Ta N Ta N Ta N Ta N Ta N Ta N Ta N Ta N Ta N Ta N Ta N Ta N Ta N Ta N Ta N Ta N Ta N Ta N Ta N Ta N Pt In In Pt In In Pt In In Pt In In Pt In In Pt In In Pt In In Pt In In Pt In In Pt In In Pt In In Pt In In", "substrate_atoms": 72, "positions_from_the_learned_potential_A": [[1.27, 1.45, 7.81], [5.93, 9.21, 7.45], [5.97, 9.23, 9.74], [1.31, 1.48, 9.99], [1.26, 1.46, 12.21], [5.91, 9.22, 11.99], [5.94, 0.01, 14.2], [1.37, 1.41, 14.49], [1.36, 1.43, 16.72], [5.92, 0.03, 16.43], [6.05, 0.0, 18.65], [1.36, 1.57, 18.94], [1.27, 4.55, 7.81], [5.93, 3.0, 7.45], [5.97, 3.02, 9.74], [1.31, 4.58, 9.99], [1.26, 4.57, 12.21], [5.91, 3.01, 11.99], [6.07, 3.05, 14.21], [1.39, 4.69, 14.44], [1.38, 4.64, 16.65], [6.05, 3.04, 16.44], [5.96, 3.02, 18.64], [1.37, 4.66, 18.78], [1.27, 7.65, 7.81], [5.93, 6.11, 7.45], [5.97, 6.13, 9.74], [1.31, 7.68, 9.99], [1.26, 7.67, 12.21], [5.91, 6.11, 11.99], [5.94, 6.08, 14.19], [1.28, 7.7, 14.44], [1.24, 7.71, 16.64], [5.95, 6.06, 16.44], [6.04, 6.18, 18.68], [1.4, 7.68, 18.79], [4.38, 1.45, 7.81], [2.83, 9.21, 7.45], [2.87, 9.23, 9.74], [4.42, 1.48, 9.99], [4.36, 1.46, 12.21], [2.8, 9.22, 11.99], [2.95, 9.2, 14.2], [4.4, 1.57, 14.49], [4.38, 1.57, 16.71], [2.93, 9.18, 16.49], [2.86, 9.26, 18.83], [4.45, 1.49, 18.93], [4.38, 4.55, 7.81], [2.83, 3.0, 7.45], [2.87, 3.02, 9.74], [4.42, 4.58, 9.99], [4.36, 4.57, 12.21], [2.8, 3.01, 11.99], [2.79, 3.03, 14.19], [4.39, 4.52, 14.45], [4.38, 4.53, 16.66], [2.8, 3.03, 16.44], [2.92, 3.15, 18.8], [4.47, 4.69, 18.81], [4.38, 7.65, 7.81], [2.83, 6.11, 7.45], [2.87, 6.13, 9.74], [4.42, 7.68, 9.99], [4.36, 7.67, 12.21], [2.8, 6.11, 11.99], [2.95, 6.21, 14.2], [4.53, 7.7, 14.45], [4.52, 7.68, 16.66], [2.91, 6.2, 16.43], [2.94, 6.18, 19.39], [4.43, 7.71, 18.76], [6.03, 1.53, 32.76], [1.32, 8.52, 32.86], [4.53, 8.52, 32.87], [2.93, 8.52, 30.61], [4.45, 1.54, 30.58], [1.4, 1.54, 30.58], [6.03, 1.54, 28.34], [1.35, 8.52, 28.34], [4.5, 8.52, 28.34], [2.92, 8.54, 26.1], [4.47, 1.54, 26.06], [1.38, 1.54, 26.06], [6.03, 1.53, 23.77], [1.37, 8.52, 23.82], [4.47, 8.52, 23.82], [2.92, 8.51, 21.5], [4.43, 1.53, 21.51], [1.42, 1.54, 21.51], [6.03, 6.19, 32.76], [1.32, 3.86, 32.86], [4.53, 3.86, 32.87], [2.93, 3.86, 30.61], [4.45, 6.19, 30.58], [1.4, 6.19, 30.58], [6.03, 6.19, 28.34], [1.35, 3.87, 28.34], [4.5, 3.87, 28.34], [2.93, 3.84, 26.11], [4.44, 6.19, 26.12], [1.42, 6.19, 26.12], [6.03, 6.19, 23.94], [1.38, 3.85, 23.82], [4.48, 3.86, 23.82], [2.94, 3.87, 21.51], [4.55, 6.2, 21.71], [1.32, 6.19, 21.71]], "relaxed_positions_A": [[1.27, 1.45, 7.81], [5.93, 9.21, 7.45], [5.97, 9.23, 9.74], [1.31, 1.48, 9.99], [1.26, 1.46, 12.21], [5.91, 9.22, 11.99], [5.93, -0.06, 14.2], [1.26, 1.42, 14.53], [1.24, 1.4, 16.76], [5.82, 0.03, 16.47], [6.04, -0.01, 18.68], [1.35, 1.56, 19.01], [1.27, 4.55, 7.81], [5.93, 3.0, 7.45], [5.97, 3.02, 9.74], [1.31, 4.58, 9.99], [1.26, 4.57, 12.21], [5.91, 3.01, 11.99], [6.08, 3.04, 14.25], [1.28, 4.76, 14.34], [1.44, 4.58, 16.51], [5.98, 3.08, 16.5], [5.96, 2.9, 18.69], [1.33, 4.67, 18.6], [1.27, 7.65, 7.81], [5.93, 6.11, 7.45], [5.97, 6.13, 9.74], [1.31, 7.68, 9.99], [1.26, 7.67, 12.21], [5.91, 6.11, 11.99], [5.79, 6.19, 14.22], [1.31, 7.65, 14.36], [1.14, 7.72, 16.56], [5.97, 5.99, 16.44], [5.92, 6.18, 18.65], [1.36, 7.63, 18.65], [4.38, 1.45, 7.81], [2.83, 9.21, 7.45], [2.87, 9.23, 9.74], [4.42, 1.48, 9.99], [4.36, 1.46, 12.21], [2.8, 9.22, 11.99], [2.82, 9.32, 14.2], [4.4, 1.55, 14.43], [4.33, 1.6, 16.73], [2.85, 9.22, 16.51], [2.75, 9.27, 18.84], [4.38, 1.42, 18.96], [4.38, 4.55, 7.81], [2.83, 3.0, 7.45], [2.87, 3.02, 9.74], [4.42, 4.58, 9.99], [4.36, 4.57, 12.21], [2.8, 3.01, 11.99], [2.71, 3.02, 14.2], [4.4, 4.44, 14.38], [4.29, 4.54, 16.59], [2.76, 2.94, 16.42], [2.91, 3.17, 18.77], [4.4, 4.68, 18.72], [4.38, 7.65, 7.81], [2.83, 6.11, 7.45], [2.87, 6.13, 9.74], [4.42, 7.68, 9.99], [4.36, 7.67, 12.21], [2.8, 6.11, 11.99], [2.99, 6.14, 14.26], [4.33, 7.84, 14.43], [4.52, 7.64, 16.62], [2.85, 6.23, 16.49], [2.82, 6.17, 19.36], [4.31, 7.69, 18.68], [5.87, 1.65, 32.75], [1.16, 8.63, 32.86], [4.37, 8.63, 32.87], [2.77, 8.63, 30.61], [4.29, 1.65, 30.58], [1.25, 1.65, 30.58], [5.87, 1.65, 28.34], [1.2, 8.63, 28.34], [4.34, 8.63, 28.34], [2.76, 8.64, 26.09], [4.3, 1.64, 26.1], [1.23, 1.65, 26.09], [5.86, 1.63, 23.81], [1.22, 8.61, 23.82], [4.3, 8.61, 23.81], [2.74, 8.62, 21.47], [4.29, 1.64, 21.52], [1.24, 1.64, 21.57], [5.87, 6.3, 32.75], [1.16, 3.97, 32.86], [4.37, 3.97, 32.87], [2.77, 3.97, 30.61], [4.29, 6.3, 30.58], [1.25, 6.3, 30.58], [5.87, 6.3, 28.34], [1.2, 3.98, 28.34], [4.34, 3.98, 28.34], [2.76, 3.96, 26.09], [4.29, 6.3, 26.1], [1.24, 6.3, 26.1], [5.87, 6.29, 23.87], [1.23, 3.98, 23.81], [4.3, 3.97, 23.82], [2.78, 3.94, 21.45], [4.38, 6.3, 21.66], [1.15, 6.27, 21.62]], "largest_force_eV_per_A": 0.058}, "run_times": ["structure search with the learned potential PET-MAD and D3 (108 atoms): 181 s on 16 vCPUs (AMD EPYC).", "r²SCAN+rVV10 relaxation of a slab in our DFT code, 4 runs (36 to 108 atoms): 48 to 899 s each on 16 vCPUs (AMD EPYC, Intel Xeon).", "r²SCAN+rVV10 single point of a slab in our DFT code, 3 runs (36 to 108 atoms): 43 to 296 s each on 16 vCPUs (AMD EPYC)."]}